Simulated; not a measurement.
{"formula": "Cs8Br4Cl3", "space_group": "C2/m", "property": "refractive index and optical absorption", "method": {"name": "r²SCAN+rVV10 by independent particles, moved to HSE06's gap, without excitons, local fields, phonons or spin–orbit coupling", "program": "dft", "known_error": "We have no test on magnets, and in our tests on 54 other crystals with direct gaps over 1.2 eV, it missed the refractive index measured below the gap by 3% on average."}, "notes": ["In a magnet one shift for all transitions is crude, and those within an ion's own shell, which colour many such crystals, are missing.", "The onsets share the error of HSE06's gap. We have no test on such magnets, and in our tests on 44 magnetic insulators of 3d metals HSE06 missed the measured gap by 0.7 eV on average.", "The remaining notes are on the crystal's structure and ground state.", "r²SCAN+rVV10 can choose the wrong magnetic order, or give one to a crystal that really has none."], "caution": "Some of these results are doubtful; see the notes after them.", "structure": {"cell": {"a": 14.216, "b": 14.216, "c": 10.061, "beta": 135.04}, "sites": [["Cs", "4g", 0, 0.2541, 0], ["Cs", "4h", 0, 0.2481, 0.5], ["Cs", "4i", 0.2522, 0, 0.5081], ["Cs", "4i", 0.2525, 0, 0.9962], ["Br", "2a", 0, 0, 0], ["Br", "2d", 0, 0.5, 0.5], ["Br", "4e", 0.25, 0.25, 0], ["Cl", "2b", 0, 0.5, 0], ["Cl", "4f", 0.25, 0.25, 0.5]], "relaxed_in": "r²SCAN+rVV10", "starting_structure": "a calculated one from the Alexandria database"}, "values": {"refractive_index_at_long_wavelengths": 1.83, "electronic_permittivity": 3.36, "refractive_index_at_589_nm": 1.41, "refractive_index_at_589_nm_by_polarisation": {"along b": 1.4, "perpendicular to the bc plane": 1.41, "along c": 1.44}, "birefringence_at_long_wavelengths": 0.035, "birefringence_at_589_nm": 0.033, "abbe_number": null, "onset_of_direct_absorption_at_1_per_μm_eV": 0.84, "onset_above_band_gap_eV": 0.2, "onset_of_direct_absorption_at_10_per_μm_eV": 1.59, "direct_absorption_at_589_nm_per_μm": 3.9, "efficiency_of_an_ideal_solar_cell_0.5_μm_thick_by_direct_absorption_percent": 13.4}, "ground_state": {"method": "r²SCAN+rVV10", "program": "dft", "energy_above_hull_meV_per_atom": 56, "magnetic_order": "antiferromagnetic"}, "notes_on_the_results": {"notes": ["The least direct gap is 0.83 eV, as in HSE06. The band gap in HSE06 is 0.64 eV, and without phonons nothing is absorbed between the two.", "The transition across r²SCAN+rVV10's least direct gap is weak: its Kane energy 2|p|²/m is 0.34 eV, as a mean over polarisations. No transition at that point up to 3.0 eV higher has a mean Kane energy of 1 eV.", "Some polarisation reaches 1 per μm at 0.83 eV, and at 0.92 eV all of them do, a spread of 0.09 eV. The first polarisation lies perpendicular to the ab plane and the last along a, 89° apart.", "Up to 8 eV, the mean ε₂, smoothed by 0.1 eV, has peaks of 1.5 at 1.0 eV, 2.1 at 1.6 eV, 0.22 at 4.1 eV and 2.2 at 7.2 eV.", "Light of 589 nm lies above the direct gap, so the index there is the real part of a complex one, which we haven't tested and which can change fast with the wavelength. The mean index rises by 0.0498 from 656 to 486 nm, for an Abbe number of 8.3, which doesn't count, since the crystal absorbs at or near those wavelengths.", "The mean indices, the absorption, its onsets and the efficiency are from n and k averaged over the three principal polarisations, whose permittivities are the eigenvalues of the complex tensor. The electronic permittivity is the mean of those eigenvalues in the static limit, and so needn't be the mean index squared. At 589 nm the three polarisations have indices of 1.40, 1.41 and 1.43, and coefficients 4πk/λ of 3.9, 3.8 and 3.9 per μm. The onsets that are given for single polarisations are for linear ones, which needn't be these. Where the polarisations differ much, a real film or powder can be far from their mean, depending on its grains' size and orientation.", "Sunlight (AM1.5G) offers 61.1 mA/cm² above the band gap of 0.64 eV, of which a film 500 nm thick on a mirror, with no reflection at its front, absorbs 40.8 by direct transitions. With only the radiative loss of a perfect absorber with that gap, a film's efficiency would be 13.4%.", "The remaining notes are on the crystal's structure and ground state.", "Each spin is spread over several atoms or lies between them. The spin density's absolute value adds up to 0.97 μB per formula unit, and the moments within atomic spheres, without their signs, to 0.12. The state that counts as parallel spins has a net moment of 1.00 μB per formula unit."]}, "run_times": {"this_property": ["HSE06 single point with band energies (30 atoms, 4 k-points, bands at 3 k-points, spin-polarised): 43 s on 32 vCPUs (Intel Xeon).", "r²SCAN+rVV10 single point with independent-particle optics, 2 runs (30 atoms, 30 k-points, spin-polarised): 87 s (1 k-point for the optics, 57 empty bands) and 74 min (232 empty bands, k·p interpolation between the k-points) on 16 vCPUs (Intel Xeon).", "Together these used 21 vCPU-hours."]}}